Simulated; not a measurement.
{"formula": "K2B6H6", "space_group": "Fm-3m", "property": "spin–orbit splittings at the band edges", "method": {"name": "r²SCAN with spin–orbit coupling", "program": "dft", "known_error": "In our tests on 11 semiconductors with no atom heavier than tellurium, r²SCAN's split-off energies were typically 5% under the measured ones (in Carrier and Wei, arXiv:cond-mat/0403409), while its gaps are usually too narrow, and its spin splittings have had only one test against measurement (Sakano et al., arXiv:1205.3005)."}, "notes": ["The bands, and so the gap, were made self-consistent with spin–orbit coupling, with no atom moved.", "The crystal has an inversion, which with time reversal keeps every level twofold, so no band's spins are split.", "The remaining notes are on the crystal's structure and ground state.", "The gap in r²SCAN is typically 20 to 30% too narrow, by our tests."], "values": {"r²SCAN_gap_without_the_coupling_eV": 5.32, "r²SCAN_gap_with_the_coupling_eV": 5.32, "valence_top_at": "X", "conduction_bottom_at": "X", "valence_spin_splitting_meV": 0, "valence_spin_splitting_coefficient_α_eV_Å": 0, "conduction_spin_splitting_meV": 0, "conduction_spin_splitting_coefficient_α_eV_Å": 0}, "structure": {"cell": {"a": 8.782}, "sites": [["K", "8c", 0.25, 0.25, 0.25], ["B", "24e", 0.1387, 0, 0], ["H", "24e", 0.2755, 0, 0]], "relaxed_in": "r²SCAN", "starting_structure": "a measured one from the Crystallography Open Database"}, "ground_state": {"method": "r²SCAN", "program": "dft", "energy_above_hull_meV_per_atom": 33, "magnetic_order": "none"}, "notes_on_the_results": {"notes": ["Without the coupling, the valence edge at W has three levels within 253 meV. With it, the second pair of levels there lies 253 meV lower than the first, and the third 254 meV lower. The closest fit to one threefold level has a split-off energy of 1.6 meV. That doesn't count as a value, since unrelated levels can fit so small an energy by chance.", "Without the coupling, the conduction edge isn't a threefold level that lies clear of the other bands, so it gets no split-off energy."]}, "run_times": {"this_property": ["r²SCAN+SOC single point with band energies (14 atoms, 4×4×4 k-mesh, with a search for the band edges over many further k-points): 6 s on 16 vCPUs (AMD EPYC)."]}}